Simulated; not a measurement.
{"formula": "ScAg4Zn5", "space_group": "P4/mmm", "property": "Bader charges", "method": {"name": "r²SCAN, with Bader's analysis of the density", "program": "our DFT code", "known_error": "In our tests on over 100 crystals, our DFT code's and VASP's mean charges of an element differed by 0.01 e in the median, and by about 0.3 e at most, in perchlorates, where our DFT code's match a calculation with all the electrons."}, "notes": ["Sites are numbered by element in the order of the structure's list, and are given only where an element's atoms differ by 0.05 e or more.", "A Bader charge is not an oxidation state: in a salt it's usually smaller, and in an alloy it also counts how the atoms share the space.", "Our own script averages the atoms' charges, and gives any maximum of the density on a bond between two like atoms of a non-metal or metalloid to those atoms.", "Electrons between the atoms, as in an electride, count as an atom's unless the density has a maximum there."], "caution": "The crystal's structure or ground state is in some doubt; see the notes after the results.", "values": {"mean_charges_e": {"Sc": 1.39, "Ag": -0.32, "Zn": -0.02}, "charges_of_unlike_sites_e": {"Zn1": 0.3, "Zn2": -0.5, "Zn3": 0.3}, "mean_basin_volumes_Å3": {"Sc": 12.4, "Ag": 18.0, "Zn": 15.2}}, "structure": {"cell": {"a": 3.143, "c": 16.274}, "sites": [["Sc", "1a", 0, 0, 0], ["Ag", "2g", 0, 0, 0.2104], ["Ag", "2g", 0, 0, 0.4035], ["Zn", "1d", 0.5, 0.5, 0.5], ["Zn", "2h", 0.5, 0.5, 0.1148], ["Zn", "2h", 0.5, 0.5, 0.3065]], "relaxed_in": "r²SCAN", "starting_structure": "a calculated one from the Alexandria database"}, "ground_state": {"method": "r²SCAN", "program": "our DFT code", "energy_above_hull_meV_per_atom": 64, "magnetic_order": "antiferromagnetic", "kind_of_order_is_decided_in_this_method": false}, "notes_on_the_results": {"notes": ["The remaining notes are on the crystal's structure and ground state.", "The magnetic order is undecided, since the lowest states are too close to rank with confidence. DFT often gives a metal weak moments that the real one lacks, so this one's may not be real."]}, "run_times": {"this_property": ["Our DFT code, r²SCAN single point with Bader charges (20 atoms, 256 k-points, spin-polarised): 47 s on 16 vCPUs (AMD EPYC)."]}}